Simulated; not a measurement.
{"property": "core-level binding energies and their shifts (XPS)", "surface": "β-Si₃N₄(0001) with 6.0 NH₂ and 6.0 NH per nm²", "species": "What this step leaves on the surface.", "step": "First ligand exchange, on β-Si₃N₄(0001) with 6.0 NH₂ and 6.0 NH per nm²: Si₂Cl₆ binds at N–H and loses Cl as HCl", "equation": "N–H* + Si₂Cl₆ → N–Si(SiCl₃)Cl₂* + HCl", "notation": "A star marks what is bound to the surface. SiCl₃ is trichlorosilyl.", "molecules": ["Si₂Cl₆, hexachlorodisilane (HCDS)", "HCl, hydrogen chloride"], "structure_from": "r²SCAN+rVV10 in our DFT code relaxed it, after a search with a learned potential. In that functional the step's energy is -0.33 eV, where a negative one is downhill. That doesn't show that the step occurs, and the product may have lower forms.", "series": ["Core levels after a step on several surfaces: Si₂Cl₆ binds at X–H and loses Cl as HCl, changing the surface", "Core levels after a step on β-Si₃N₄(0001) with 6.0 NH₂ and 6.0 NH per nm²: a precursor of Si binds at N–H and loses Cl as HCl, changing the rest of the precursor", "Core levels after a step on β-Si₃N₄(0001) with 6.0 NH₂ and 6.0 NH per nm²: Si₂Cl₆ binds at N–H and loses L as HL, changing which ligand L reacts", "Core levels after a step on β-Si₃N₄(0001) with 6.0 NH₂ and 6.0 NH per nm²: Si₂Cl₆ loses one Cl after another, the first as it arrives from the gas, changing the number of ligands already lost"], "slab": "The slab was cut from the bulk crystal, with five atomic planes. Its lowest layers are held at the bulk's places, and their cut bonds are capped with H. Its top was annealed with the learned potential PET-MAD-S 1.6, and r²SCAN+rVV10 then chose among several forms. Here its cell has 47 Si, 69 N, 44 H and 5 Cl in all, on 1.50 nm², which makes 0.67 of the added species per nm². The crystal's own narrow channels run straight through the slab, to its held back.", "definition": "A binding energy is the energy that takes one electron out of that atom's core shell, with the other electrons relaxed and the nuclei held, as in the main line of an X-ray photoelectron spectrum (XPS). It counts from the clean face's vacuum level, with the substrate's own lines held where they are on the clean face, as spectra are aligned in practice. A measured spectrum counts from the sample's Fermi level, and so lies several eV lower, so it's the distances between the lines here, the substrate's included, that compare with one. A shift is this line less the other, so that a positive one is a higher binding energy. Its initial-state part is the change in the depth of the shell's Kohn–Sham level without a hole, and its final-state part is the rest, which is negative where the hole is better screened. Satellites, multiplets and vibrations are left out.", "method": "Plane-wave PAW DFT in VASP 6.6.1, in r²SCAN, HSE06 and PBEsol, all on that one structure, with a cutoff of 450 eV, real-space projectors, Gaussian smearing of 0.05 eV, the Γ point, and the Coulomb kernel cut off across the vacuum. The PAW files are Si_GW, N_GW, H and Cl_GW. Each energy is the difference of two self-consistent total energies, with and without the hole (ΔSCF). The hole is spherical and has no spin, and the rest of the core is frozen. The runs have no spin. The electron leaves the slab. Our own classical correction turns the thin slab, with a hole in every cell, into a thick solid with one hole. It treats the hole as a charge in a layered dielectric (after Komsa and Pasquarello, Phys. Rev. Lett. 110, 095505, 2013), whose permittivity is the slab's own answer to a field in r²SCAN. With a hole the bands' fillings are held, with few or no empty bands, so VASP's warnings of too few bands and of their order are expected. The energy is minimised until a step gains under 3 meV, or for at most 16 steps (twice, if those still gain over 30), in PBEsol from the ground state's orbitals, and then in each other functional from the last one's. That aims at the state which grows out of the ground state, though where the hole pulls an empty level down, electrons can drift into it. Charges are Bader's, from critic2, and count the hole's own. They're only a rough guide to a shift, since a hole makes its atom's basin swell, and the border between two atoms of one element moves easily. So a species' gain of Bader electrons overstates what the hole draws from the slab, most of all where its atom is bonded to the surface. A bond here is a distance within about 0.4 Å of the sum of two covalent radii. For H that is 0.3 Å, so a line's fragment may be named without an H that bridges to the surface.", "scale": "The calculation gives only differences, so each functional is made to match one measured line of each element, which no shift depends on: Si 2p3/2 at 107.1 eV in SiH4 gas (our estimate from the 107.3 eV that Ozaki et al., 2016 give for Si 2p, which we take for the doublet's centre); Cl 2p3/2 at 207.39 eV in HCl gas (as given by Beach, 1985); N 1s at 405.52 eV in NH3 gas (as given by Jana and Herbert, 2023).", "known_errors": "Our lab check was on OH, water and small molecules on oxides, half of them on TiO₂. r²SCAN missed 14 measured shifts between two lines of one element in one sample by 0.30 eV on average, or 11% of their mean size (HSE06 by 0.31 eV and PBEsol by 0.29 eV), and by 1.1 at most, and had the right sign in 14 of the 14 of 0.2 eV or more. It missed 4 distances between lines of unlike elements by 0.34 eV on average, or 0.16% (HSE06 by 0.26 eV and PBEsol by 0.53 eV), and by 0.5 at most. That met our own marks. It had no case like this one, with such a species on this sort of substrate, so these values' errors may be larger. On the molecules by which we chose the PAW files, r²SCAN's shifts differed on average from those of all-electron PySCF, whose whole core relaxes, by 0.18 eV for Si (7%; 6 molecules; 0.11 eV in the final-state part alone), 0.09 eV for Cl (3%; 7 molecules; 0.03 eV in the final-state part alone) and 0.04 eV for N (1%; 8 molecules; 0.02 eV in the final-state part alone). In tests on a few insulators and semiconductors, a line moved by 0.03 eV on average and 0.16 at most with the holes twice as far apart, at the same coverage (21 holes, in PBEsol); by 0.03 eV on average and 0.10 at most with a thicker slab (9 holes, in PBEsol); by 0.01 eV on average and 0.08 at most with a finer k-mesh (15 holes, in PBEsol); by 0.03 eV on average and 0.13 at most with a cutoff of 600 eV and exact projectors (9 holes, in r²SCAN). Between our thin slabs of one compound, the distance of the substrate's own lines from each other varies by up to about 0.4 eV (0.7 in SrTiO₃). No shift of a surface species from a free molecule was checked against measurements, and such a one also has the error of the face's vacuum level. The lines are for this coverage, and include the field of the species in the other cells. In three PBEsol tests outside metals, a quarter of the coverage moved a line by 0.14 to 0.37 eV, or 14 to 27% of the species' change to the vacuum level. A line also depends on its structure: bonds 0.02 Å shorter moved one molecule's Hf 4f by 0.22 eV.", "doubts_on_the_structure": ["Each line's atom is described by its bonds in the structure that was used."], "substrate": {"about": "Its own lines are of a hole on one atom near the clean slab's middle, which is only 4 Å under its outermost atoms, moved by their initial-state shifts to the mean of that element's atoms there.", "binding_energy_eV": {"Si 2p3/2": {"r²SCAN": 104.67, "HSE06": 104.68, "PBEsol": 104.55}, "N 1s": {"r²SCAN": 400.42, "HSE06": 400.44, "PBEsol": 400.55}}, "standard_deviation_of_those_atoms'_levels_in_r²SCAN_eV": {"Si": 0.05, "N": 0.1}, "electronic_permittivity_in_the_slab's_middle_in_r²SCAN": 4.1, "change_of_the_vacuum_level_from_the_clean_face's_in_r²SCAN_eV": 0.73}, "lines": [{"line": "Si 2p3/2", "atom": "Si1", "which_is": "Si in Cl5Si2, bonded to 2 Cl and Si, and to N of the surface", "atoms_like_it_with_itself": 1, "bond_lengths_ang": {"Cl": [2.06, 2.07], "Si": [2.34], "surface N": [1.67]}, "height_over_the_clean_face's_outermost_heavy_atom_ang": 1.6, "binding_energy_eV": {"r²SCAN": 106.61, "HSE06": 106.72, "PBEsol": 106.47}, "shifts": [{"from": "the substrate's own line", "eV": {"r²SCAN": 1.94, "HSE06": 2.05, "PBEsol": 1.92}, "initial-state_part_in_r²SCAN_eV": 1.97, "final-state_part_in_r²SCAN_eV": -0.03}, {"from": "free Si2Cl6's Si bonded to 3 Cl and Si", "eV": {"r²SCAN": -2.58, "HSE06": -2.57, "PBEsol": -2.59}, "initial-state_part_in_r²SCAN_eV": -1.61, "final-state_part_in_r²SCAN_eV": -0.97}], "in_r²SCAN": {"bader_charge_without_and_with_the_hole_e": [2.41, 1.58], "species'_gain_of_bader_electrons_with_the_hole": 0.37, "correction_for_the_hole's_images_already_included_eV": 2.41}}, {"line": "Cl 2p3/2", "atom": "Cl2", "which_is": "Cl in Cl5Si2, bonded to Si", "atoms_like_it_with_itself": 5, "bond_lengths_ang": {"Si": [2.04]}, "height_over_the_clean_face's_outermost_heavy_atom_ang": 5.0, "binding_energy_eV": {"r²SCAN": 204.73, "HSE06": 204.73, "PBEsol": 204.67}, "shifts": [{"from": "free Si2Cl6's Cl bonded to Si", "eV": {"r²SCAN": -1.73, "HSE06": -1.73, "PBEsol": -1.75}, "initial-state_part_in_r²SCAN_eV": -0.97, "final-state_part_in_r²SCAN_eV": -0.76}], "in_r²SCAN": {"bader_charge_without_and_with_the_hole_e": [-0.73, 0.03], "species'_gain_of_bader_electrons_with_the_hole": 0.13, "range_of_the_like_atoms'_initial-state_shifts_from_this_one_eV": [-0.23, 0.2], "correction_for_the_hole's_images_already_included_eV": 2.69}}, {"line": "Si 2p3/2", "atom": "Si3", "which_is": "Si in Cl5Si2, bonded to 3 Cl and Si", "atoms_like_it_with_itself": 1, "bond_lengths_ang": {"Cl": [2.04, 2.05, 2.06], "Si": [2.34]}, "height_over_the_clean_face's_outermost_heavy_atom_ang": 3.1, "binding_energy_eV": {"r²SCAN": 107.42, "HSE06": 107.54, "PBEsol": 107.27}, "shifts": [{"from": "the substrate's own line", "eV": {"r²SCAN": 2.75, "HSE06": 2.86, "PBEsol": 2.72}, "initial-state_part_in_r²SCAN_eV": 2.66, "final-state_part_in_r²SCAN_eV": 0.09}, {"from": "free Si2Cl6's Si bonded to 3 Cl and Si", "eV": {"r²SCAN": -1.76, "HSE06": -1.75, "PBEsol": -1.78}, "initial-state_part_in_r²SCAN_eV": -0.92, "final-state_part_in_r²SCAN_eV": -0.84}], "in_r²SCAN": {"bader_charge_without_and_with_the_hole_e": [2.0, 1.35], "species'_gain_of_bader_electrons_with_the_hole": 0.14, "correction_for_the_hole's_images_already_included_eV": 2.54}}, {"line": "N 1s", "atom": "N4", "which_is": "surface N bonded to H and Si, and to Si of the species", "atoms_like_it_with_itself": 1, "bond_lengths_ang": {"H": [1.04], "Si": [1.75], "species Si": [1.67]}, "hydrogen_bonds": ["donated to N, 1.82 Å from the H"], "height_over_the_clean_face's_outermost_heavy_atom_ang": 0.0, "binding_energy_eV": {"r²SCAN": 401.74, "HSE06": 401.76, "PBEsol": 401.8}, "shifts": [{"from": "the substrate's own line", "eV": {"r²SCAN": 1.32, "HSE06": 1.33, "PBEsol": 1.25}, "initial-state_part_in_r²SCAN_eV": 1.08, "final-state_part_in_r²SCAN_eV": 0.24}], "in_r²SCAN": {"bader_charge_without_and_with_the_hole_e": [-2.04, -1.6], "correction_for_the_hole's_images_already_included_eV": 2.24}}], "agreement_of_the_functionals": {"shifts_whose_sign_they_agree_on": 6, "shifts_whose_sign_they_disagree_on": 0, "their_mean_span": "0.07 eV, or 3% of the shifts' mean size"}, "clean_face's_top_atoms'_binding_energies_in_r²SCAN_eV": ["N bonded to 2 H and Si, 0.0 Å deep: 402.16", "Si bonded to 4 N, 1.4 Å deep: 104.83", "N bonded to H and 2 Si, 1.5 Å deep: 400.95", "N bonded to 3 Si, 1.2 Å deep: 400.59", "Si bonded to 4 N, 2.9 Å deep: 104.71", "N bonded to 3 Si, 2.9 Å deep: 400.64"], "structure": {"about": "In Å, with z along the outward normal. The atoms with lines are numbered, and the rest of the species and the slab's nearest atoms follow.", "cell_ang": [[13.158, 0.0, 0.0], [-6.579, 11.395, 0.0], [0.0, 0.0, 24.0]], "atoms": ["Si1 0.00 0.00 0.00", "Cl2 -0.51 -1.05 3.36", "Si3 -0.81 -1.66 1.44", "N4 -0.28 -0.22 -1.63", "Cl -2.82 -1.96 1.17", "Cl 0.13 -3.48 1.23", "Cl 2.00 0.14 0.52", "Cl -0.87 1.70 0.79", "H -0.34 -1.22 -1.92", "Si -0.68 0.74 -3.03", "H -1.64 3.38 -0.79", "H 2.10 0.34 -2.37", "H 1.68 -4.40 -0.80", "H -1.59 -4.23 -0.78", "N 0.00 -2.56 -3.10", "H 3.93 0.59 -1.43", "N -2.37 0.96 -3.12", "N -0.01 2.31 -2.85", "N -0.26 -0.11 -4.48", "H 0.81 -2.72 -2.50", "H -2.74 -3.26 -1.50", "H -4.90 -0.64 -0.78", "H -2.72 1.63 -2.44", "H -3.47 -0.16 -1.47", "N 2.36 0.97 -3.12", "H 1.68 3.14 -0.76", "Si 0.48 -1.68 -4.50", "N -2.08 3.65 -1.65", "N 4.54 -0.19 -1.63", "H 5.01 -0.50 -0.79", "N -2.06 -3.99 -1.64", "N 2.14 -4.14 -1.65"]}, "run_times": ["the ground state of a slab in VASP, in PBEsol and then r²SCAN and then HSE06, with its answer to a field (165 atoms): 1,929 s on 16 vCPUs (AMD EPYC).", "a core hole of a slab in VASP, in PBEsol and then r²SCAN and then HSE06, 4 runs (165 atoms): 791 to 1,458 s each on 16 vCPUs (AMD EPYC, Intel Xeon)."]}